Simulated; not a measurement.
{"formula": "TiSnO4", "space_group": "I4_1md", "property": "point defect", "of": {"defect": "Al on Ti's site"}, "method": {"name": "HSE06 supercell at one k-point, with the atoms held where r²SCAN left them after a search in PBEsol, and corrected for its size", "program": "VASP 6.6.1, with our DFT code for the band gap and the permittivities, and pydefect 0.10.1 for the correction", "known_error": "Only two deep acceptors' levels were checked, which were 0.06 and 0.13 eV deeper than measured; it binds localised holes less deeply than our study in r²SCAN, by up to 2 eV in the widest gaps."}, "notes": ["Charges from +1 to −1 were calculated, in a supercell of 96 atoms whose images lie 11.2 Å apart. There, at one mean-value k-point, away from Γ, VASP relaxed nine defect structures with PBEsol, and then, with r²SCAN, the best at each charge that the defect held. A relaxation stops, often at its first step in the second functional, once it is predicted to gain under 4 meV more in the first or 8 meV in the second, and that gain is counted. One that runs out of steps may have up to 50 meV left. The size correction (after Kumagai and Oba) uses a static permittivity of 26 to 137 by axis.", "VASP then ran HSE06 on three of the defect's structures and on the perfect cell, with the atoms held. Those are the states that were stable in r²SCAN or might become so, and the hybrid hasn't tested any other charge. The valence-band top is the perfect cell's highest level, moved by r²SCAN's step from its k-point to the true top, and the gap of 3.4 eV is HSE06's by our DFT code. These values leave out spin–orbit coupling, which hardly changes the ground state's gap.", "Only the nearest neighbours are listed, so longer bonds may be left out.", "In such a compound of Ti, HSE06's gap may be too wide as well as too narrow, and the levels' depths err with it.", "The remaining notes are on the crystal's structure and ground state.", "The gap in r²SCAN is typically 20 to 30% too narrow, by our tests."], "caution": "Some of these results are doubtful; see the notes after them.", "structure": {"cell": {"a": 6.618, "c": 6.177}, "sites": [["Ti", "4a", 0, 0, 0], ["Sn", "4a", 0, 0, 0.4978], ["O", "8b", 0, 0.1932, 0.7589], ["O", "8b", 0, 0.1965, 0.2363]], "relaxed_in": "r²SCAN", "starting_structure": "a calculated one from the Alexandria database"}, "values": {"host_band_gap_eV": 3.44, "stable_charges": [0, -1], "further_charges_may_be_stable": true, "transition_levels": [{"charges": "0/-1", "above_valence_band_eV": 0.41, "below_conduction_band_eV": 3.02}]}, "ground_state": {"method": "r²SCAN", "program": "our DFT code", "energy_above_hull_meV_per_atom": 49, "magnetic_order": "none"}, "notes_on_the_results": {"notes": ["As the Fermi level rises through the gap, the defect's charge goes from 0 to −1. (0/−1) lies 0.41 eV above the valence-band top and 3.02 eV below the conduction-band bottom. No positive state was found to be stable in the gap (but no starting structure put a second hole into the first one's distortion).", "Counting from the valence-band top, the study from r²SCAN's energies, in the same gap, has (0/−1) at 0.55 eV. That study's energy at a charge of 0 isn't plain r²SCAN's, whose self-interaction tends to spread a carrier. The trapped hole's energy is taken from its orbital, as calculated in the same structure without that carrier.", "At a charge of −1, it has 6 O at 1.91 to 1.98 Å, where Ti had 6 O at 1.95 to 2.01 Å. At a charge of 0, with one unpaired electron and 76% of the atoms' spin on one O, it has 6 O at 1.86 to 1.97 Å, where Ti had 6 O at 1.95 to 2.01 Å.", "At a charge of +1, HSE06 leaves a force of 0.9 eV/Å, net of any in the perfect cell, on an atom of a localised state that misses being stable by 0.05 eV, so that state might gain up to some tenths of an eV by relaxing. With self-interaction taken out, the study in r²SCAN traps a hole 0.55 eV from the valence-band top, at a charge of 0. Methods can differ by half an eV or more on such a carrier, even on one structure.", "The remaining notes are on the crystal's structure and ground state.", "Another structure of this formula, one from the Materials Project in space group Cmmm, lies 24 meV per atom below the crystal."]}, "run_times": {"this_property": ["Our DFT code, r²SCAN single point (12 atoms, 4×4×4 k-mesh): 8 s on 4 vCPUs (AMD EPYC).", "Our DFT code, HSE06 single point (12 atoms, 4×4×4 k-mesh): 14 s on 16 vCPUs (AMD EPYC).", "Our DFT code, r²SCAN single point with band energies (12 atoms, 5×5×5 k-mesh, bands at 4 k-points): 9 s on 4 vCPUs (AMD EPYC).", "Our DFT code, r²SCAN DFPT Γ-point phonons, permittivity and Born charges with their ground state (12 atoms, 5×5×5 k-mesh, further k-points of its own for the field's response): 26 s on 16 vCPUs (AMD EPYC).", "Our DFT code, r²SCAN DFPT Γ-point phonons with their ground state (12 atoms, 8×8×8 k-mesh): 53 s on 16 vCPUs (AMD EPYC).", "pydefect, finite-size charge corrections, 18 runs: 2 to 3 s each on 4 vCPUs, summing to 41 s.", "Its runs, timed or not, include those on the perfect crystal, and the semilocal search for the defect's structures."]}}